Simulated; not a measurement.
{"title": "On fluorinated rutile SnO₂(110), with 9.3 F per nm², one Sn atom takes 3 hfac in exchange for the surface's halide", "sort": "ligand exchange", "process": "A model of a step in thermal atomic layer etching. Materials and reagents are varied systematically, so this pair needn't be a known or workable etch.", "surface": "fluorinated rutile SnO₂(110), with 9.3 F per nm². The reacting atom is one of the top Sn atoms, chosen for its bonds to F. It starts with 5 O and 1 F as neighbours, of which 1 F is terminal.", "notation": "Each energy is that of its equation's right side less the left, so it's negative where energy is released. What isn't in square brackets is a gas. hfac is hexafluoroacetylacetonate.", "series": [{"series": "On fluorides and fluorinated surfaces, a metal atom takes 3 hfac in exchange for the surface's halide", "what_changes": "the surface", "here": "fluorinated rutile SnO₂(110), with 9.3 F per nm²"}, {"series": "On fluorinated rutile SnO₂(110), with 9.3 F per nm², one Sn atom takes 3 of an anionic ligand in exchange for the surface's halide", "what_changes": "the ligand", "here": "hfac"}, {"series": "On fluorinated rutile SnO₂(110), with 9.3 F per nm², one Sn atom takes one hfac after another", "what_changes": "their number", "here": 3}], "method": {"slab": "The slab was cut from the bulk crystal, with 4 trilayers, of which the lowest 2 are held. Some of the top layer's O were each exchanged for two F, at places that were sought with the learned potential PET-MAD and ranked in r²SCAN+rVV10. Its back has the same ending, which is held too. For this record DFT relaxed all but the 78 held atoms of the slab's 156 (Sn₄₈O₈₄F₂₄), in a periodic cell of 11.71 by 11.71 Å at 70° (1.29 nm²) that is 35 Å high.", "dft": "Plane-wave PAW DFT in our DFT code, with a cutoff of 570 eV (around which the plane waves fade out), the Γ point alone, Gaussian smearing of 0.02 eV and a dipole correction. Each gas is one molecule in a box, at the same cutoff. Structures were converged on r²SCAN+rVV10's own forces, to 0.03 eV/Å unless a doubt says otherwise, by our optimiser, in which a learned potential only chooses the next point. Each energy is then a single point with a search for lower electronic states, magnetic ones included. The values in HSE06-D3(BJ), rev-vdW-DF2, RPBE and ωB97M-V are such single points on r²SCAN+rVV10's structures, and not those methods' own minima or saddles. RPBE has no dispersion term, so can put a state that dispersion binds, as it does a large adsorbed molecule, far too high.", "search": "Each changed surface was searched with the potential PET-MAD-S 1.6, learned from r²SCAN without spin, with D3(BJ) added, in 576 to 816 relaxations from random starts, short hot dynamics, ligands placed anew and hops of anions. Only forms in which every ligand is whole and bonded to the reacting atom, and no other metal atom has moved by over 1.6 Å, were counted. Those counts include a deeper search, from new starts and with more moves of anions, for the surface with 2 hfac on its Sn atom and 2 F fewer, the surface with 3 hfac on its Sn atom and 3 F fewer and the surface without its Sn atom and 4 F. For the surface with 2 hfac on its Sn atom and 2 F fewer, DFT also relaxed a form that was found from another start. The vacancy was also searched without the limit on moves, which gained 0.1 eV at most. More starts were then made from these states' forms and their relatives' (with other ligands, or more or fewer, on this slab or a like one), and most were first relaxed and ranked with a second learned potential. Such a start led DFT to the given form of [the surface with 2 hfac on its Sn atom and 2 F fewer] and [the surface with 3 hfac on its Sn atom and 3 F fewer]. This record's counts and times leave out that ranking, and the starts that weren't kept. Molecules' shapes and spins were searched with the learned potential OrbMol-v2. DFT relaxed the lowest one or few of each, and its own lowest is given. A lower form may exist."}, "known_errors": ["This sort missed our check against the temperatures at which chlorosilanes and TiCl₄ begin to etch fluoride powders, which tests only an order. Over 17 cases, the energy of an atom's whole removal from one flat face in r²SCAN+rVV10 put 28 of 38 like pairs (74%) in the measured order, where the mark was 75% and chance gives 50%. Those cases rest on seven slabs, and no other ligand or sort of surface was tested.", "A search with twice the effort and another seed led DFT to a form of one of the changed surfaces over 0.1 eV lower in 11 of 46 repeated cases (by up to 1.33 eV). Those repeats were made without any deeper search. On halides, slabs with 1.5 to 2.1 times the atoms changed 12 cases' energies by 0.076 eV on average (2.1% of their mean size), and by at most 0.22. VASP, on the same structures and where it found the same total moments, changed 26 cases' energies by 0.035 eV on average (1.3% of their mean size), and by at most 0.18. A finer k-mesh changed 24 cases' energies by 0.007 eV on average (0.2% of their mean size), and by at most 0.08.", "With two or more ligands on the atom, one search alone can miss a far lower form. ", "Molecules and crystals passed our check of the changes between like cases, against measured or tabulated enthalpies, which include the vibrations that these energies lack. r²SCAN+rVV10's mean errors, with their shares of the enthalpies' mean size, were 0.17 eV (5%) for 19 sublimations of halides, 0.10 eV (9%) for 13 gaseous dimers and adducts, 0.31 eV (33%) for 9 gas reactions that each exchange two to four F for Cl (half of it from InF₃ alone) and 0.33 eV (35%) for 4 reactions that form gaseous acetylacetonates. In the first two groups its values mostly lie above the enthalpies. On r²SCAN+rVV10's structures the four shares were 4, 8, 50 and 52% in HSE06-D3(BJ); 11, 10, 39 and 46% in rev-vdW-DF2; 43, 42, 41 and 53% in RPBE; 4, 5, 35 and 24% in ωB97M-V.", "Energies are electronic ones, extrapolated to no smearing, with no zero-point, thermal or entropy terms and no spin–orbit coupling. They hold for this slab and coverage, and the slab's size wasn't varied for this case.", "These are differences between minima. No barrier was calculated, nor any decomposition of the ligands, and each gas is the one written molecule, though some would condense or form larger ones."], "doubts": ["Binding on this face changes with the number of layers. On the bare slab, split water is bound about 0.1 eV (6%) more weakly than with five or six.", "Some of these results are doubtful; see the notes after them."], "values": [{"quantity": "energy to take up the last ligand from its acid", "definition": "[the surface with 2 hfac on its Sn atom and 2 F fewer] + Hhfac → [the surface with 3 hfac on its Sn atom and 3 F fewer] + HF", "eV": {"r²SCAN+rVV10": 0.3, "HSE06-D3(BJ)": 0.57, "rev-vdW-DF2": 0.46, "RPBE": 1.44, "ωB97M-V": 0.22}, "agreement": "The 4 methods with dispersion agree on the sign, and span 0.35 eV, or 117% of r²SCAN+rVV10's value. RPBE, without dispersion, has the same sign as r²SCAN+rVV10."}, {"quantity": "energy for the atom to leave with its ligands", "definition": "[the surface with 3 hfac on its Sn atom and 3 F fewer] → [the surface without its Sn atom and 4 F] + SnF(hfac)₃", "eV": {"r²SCAN+rVV10": 4.19, "HSE06-D3(BJ)": 3.76, "rev-vdW-DF2": 2.93, "RPBE": -0.69, "ωB97M-V": 4.39}, "agreement": "The 4 methods with dispersion agree on the sign, and span 1.46 eV, or 35% of r²SCAN+rVV10's value. RPBE, without dispersion, has the opposite sign to r²SCAN+rVV10."}, {"quantity": "energy for the atom to leave as its plain halide", "definition": "[the starting surface] → [the surface without its Sn atom and 4 F] + SnF₄", "eV": {"r²SCAN+rVV10": 5.96, "HSE06-D3(BJ)": 5.73, "rev-vdW-DF2": 4.69, "RPBE": 2.67, "ωB97M-V": 5.98}, "agreement": "The 4 methods with dispersion agree on the sign, and span 1.29 eV, or 22% of r²SCAN+rVV10's value. RPBE, without dispersion, has the same sign as r²SCAN+rVV10."}, {"quantity": "energy of the whole removal from this site", "definition": "[the starting surface] + 3 Hhfac → [the surface without its Sn atom and 4 F] + SnF(hfac)₃ + 3 HF", "eV": {"r²SCAN+rVV10": 5.41, "HSE06-D3(BJ)": 5.41, "rev-vdW-DF2": 4.49, "RPBE": 3.42, "ωB97M-V": 5.45}, "agreement": "The 4 methods with dispersion agree on the sign, and span 0.96 eV, or 18% of r²SCAN+rVV10's value. RPBE, without dispersion, has the same sign as r²SCAN+rVV10."}], "notes": ["In the search for the surface with 2 hfac on its Sn atom and 2 F fewer, the learned potential met a form 1.07 eV below the given one, in which a ligand was no longer bonded to the reacting atom, and which DFT didn't calculate. That form was passed over, so the state may be metastable.", "With 2 hfac, 2 of the surface's own O have changed site. That state's energy includes this, on which the methods can differ much.", "With 2 hfac, the Sn atom has moved 2.0 Å from its site, and is already partly removed.", "In the search for the surface with 3 hfac on its Sn atom and 3 F fewer, the learned potential met a form 1.42 eV below the given one, in which a ligand was no longer bonded to the reacting atom, and which DFT didn't calculate. That form was passed over, so the state may be metastable.", "With 3 hfac, 2 of the surface's own O have changed site. That state's energy includes this, on which the methods can differ much.", "With 3 hfac, the Sn atom has moved 6.3 Å from its site, and is already partly removed."], "states": {"about": "All of these are r²SCAN+rVV10's, unless a key names another method. An atom's number is its place in the cell, and a bonded neighbour is any atom within about 1.3 times the sum of the covalent radii. A slab's gap and edges are those of the whole thin slab at its k-points, surface states and underside included, so they aren't the material's own. Where a molecule has no bound empty level, its LUMO is a state of its box. The dipole is the whole cell's, and is positive where its positive end is on top. Numbers differ from state to state. Positions are those of the reacting atom, its ligands and their bonded neighbours, or of the atoms around a vacancy, with the vacuum along +z.", "each": [{"state": "the starting surface", "formula": "Sn₄₈O₈₄F₂₄", "bonded_neighbours_Å": {"Sn139": "F151 1.90, O109 2.09, O123 2.09, O131 2.09, O127 2.09, O121 2.09"}, "bonds_that_tie_it_to_the_surface_Å": {"Sn139": [2.09, 2.09, 2.09, 2.09, 2.09]}, "bader_charges_e": {"Sn139": 2.65}, "gap_eV": {"r²SCAN+rVV10": 2.17, "HSE06-D3(BJ)": 3.29}, "band_edges_from_the_vacuum_eV": {"r²SCAN+rVV10": {"highest_filled": -9.93, "lowest_empty": -7.76}, "HSE06-D3(BJ)": {"highest_filled": -10.93, "lowest_empty": -7.64}}, "dipole_e_Å": -0.01, "positions_Å": "O109 7.16 0.92 16.07; O121 9.24 0.74 18.04; O123 6.62 -1.09 18.04; O127 5.08 1.10 18.04; O131 7.70 2.94 18.04; Sn139 7.16 0.92 18.15; F151 7.16 0.92 20.05"}, {"state": "the surface with 2 hfac on its Sn atom and 2 F fewer", "formula": "Sn₄₈C₁₀H₂O₈₈F₃₄", "other_starts_relaxed_by_dft_lie_higher_by_eV": [0.37, 1.08, 2.02], "bonded_neighbours_Å": {"Sn139": "O167 2.00, O123 2.04, O127 2.07, O131 2.09, O169 2.09, O181 2.10"}, "bonds_that_tie_it_to_the_surface_Å": {"Sn139": [2.04, 2.07, 2.09]}, "ligands'_bonds_to_metal_atoms_Å": ["hfac: O155–Sn144 2.09, O167–Sn139 2.00", "hfac: O169–Sn139 2.09, O181–Sn139 2.10"], "rise_from_its_starting_place_Å": 1.56, "bader_charges_e": {"Sn139": 2.65, "O155": -1.25, "O167": -1.24, "O169": -1.22, "O181": -1.19, "sum over the ligands": -1.3}, "gap_eV": {"r²SCAN+rVV10": 1.85, "HSE06-D3(BJ)": 2.87}, "dipole_e_Å": 1.35}, {"state": "the surface with 3 hfac on its Sn atom and 3 F fewer", "formula": "Sn₄₈C₁₅H₃O₉₀F₃₉", "other_starts_relaxed_by_dft_lie_higher_by_eV": [0.82, 0.9, 1.17, 1.68, 1.68, 1.76, 2.11], "bonded_neighbours_Å": {"Sn139": "O123 1.99, O182 2.01, O166 2.02, O180 2.06, O168 2.07, F152 2.07"}, "bonds_that_tie_it_to_the_surface_Å": {"Sn139": [1.99, 2.07]}, "ligands'_bonds_to_metal_atoms_Å": ["hfac: O154–Sn140 2.26, O166–Sn139 2.02", "hfac: O168–Sn139 2.07, O180–Sn139 2.06", "hfac: O182–Sn139 2.01, O194–Sn142 2.14"], "rise_from_its_starting_place_Å": 2.92, "bader_charges_e": {"Sn139": 2.72, "O154": -1.2, "O166": -1.25, "O168": -1.2, "O180": -1.2, "O182": -1.26, "O194": -1.23, "sum over the ligands": -2.02}, "gap_eV": {"r²SCAN+rVV10": 1.74, "HSE06-D3(BJ)": 2.76}, "band_edges_from_the_vacuum_eV": {"r²SCAN+rVV10": {"highest_filled": -7.06, "lowest_empty": -5.32}, "HSE06-D3(BJ)": {"highest_filled": -7.91, "lowest_empty": -5.15}}, "dipole_e_Å": 1.76, "positions_Å": "O123 6.56 -3.83 19.37; Sn139 7.10 -4.70 21.07; Sn140 4.47 -0.79 18.16; Sn142 11.06 -4.66 18.10; F152 8.13 -6.22 20.12; O154 4.62 -1.24 20.37; C155 4.15 -1.02 21.51; C156 3.26 0.23 21.71; F157 3.92 1.31 21.27; F158 2.11 0.09 21.04; F159 2.95 0.45 22.99; C160 4.33 -1.79 22.68; C161 5.19 -2.85 22.83; C162 5.21 -3.62 24.16; F163 4.98 -4.92 23.93; F164 6.42 -3.51 24.73; F165 4.30 -3.18 25.02; O166 6.05 -3.22 21.96; H167 3.75 -1.52 23.54; O168 5.49 -5.99 21.34; C169 5.53 -7.08 21.98; C170 4.18 -7.82 22.07; F171 3.42 -7.64 21.01; F172 3.54 -7.30 23.14; F173 4.34 -9.12 22.28; C174 6.58 -7.57 22.76; C175 7.66 -6.79 23.10; C176 8.74 -7.34 24.03; F177 8.87 -6.56 25.10; F178 8.47 -8.58 24.44; F179 9.91 -7.37 23.38; O180 7.90 -5.58 22.75; H181 6.50 -8.57 23.17; O182 8.85 -3.72 21.04; C183 9.60 -2.83 21.56; C184 8.94 -1.65 22.30; F185 9.79 -0.65 22.48; F186 7.86 -1.19 21.67; F187 8.54 -2.09 23.51; C188 10.97 -2.95 21.65; C189 11.64 -4.09 21.16; C190 12.83 -4.62 22.00; F191 12.31 -5.52 22.86; F192 13.43 -3.66 22.72; F193 13.74 -5.24 21.26; O194 11.29 -4.83 20.22; H195 11.52 -2.25 22.26"}, {"state": "Hhfac", "formula": "C₅H₂O₂F₆", "bonded_neighbours_Å": {"H1": "O14 1.01"}, "bader_charges_e": {"H1": 0.65, "O14": -1.16}}, {"state": "HF", "formula": "HF", "bonded_neighbours_Å": {"H1": "F2 0.92"}, "bader_charges_e": {"H1": 0.72, "F2": -0.72}}, {"state": "the surface without its Sn atom and 4 F", "formula": "Sn₄₇O₈₄F₂₀", "other_starts_relaxed_by_dft_lie_higher_by_eV": [0.21, 0.46], "bonded_neighbours_Å": {"O109": "Sn85 1.97, Sn90 1.98", "O121": "Sn135 1.94, Sn143 1.95", "O131": "Sn136 1.94, Sn143 1.95", "O123": "Sn139 1.95, Sn133 1.95", "O127": "Sn139 1.95, Sn134 1.95", "Sn139": "O123 1.95, O127 1.95, O110 2.01, O126 2.16, O129 2.16", "Sn143": "O131 1.95, O121 1.95, O111 2.01, O122 2.11, O132 2.11", "Sn133": "O123 1.95, O128 2.04, O117 2.05, O115 2.06, F144 2.09, F149 2.15"}, "gap_eV": {"r²SCAN+rVV10": 1.68, "HSE06-D3(BJ)": 2.74}, "dipole_e_Å": 1.01, "positions_Å": "O109 7.17 0.92 16.01; O121 9.44 0.78 18.42; O123 6.51 -1.29 18.44; O127 4.86 1.07 18.44; O131 7.81 3.11 18.42; Sn133 7.75 -2.73 18.02; Sn139 4.66 -0.83 18.03; Sn143 9.67 2.67 18.02"}, {"state": "SnF(hfac)₃", "formula": "SnC₁₅H₃O₆F₁₉", "other_starts_relaxed_by_dft_lie_higher_by_eV": [0.03], "bonded_neighbours_Å": {"Sn1": "F2 1.91, O29 2.05, O3 2.14, O31 2.15, O17 2.17, O15 2.17, O43 2.18"}, "bader_charges_e": {"Sn1": 2.71, "F2": -0.71, "O3": -1.19, "O15": -1.2, "O17": -1.17, "O29": -1.2, "O31": -1.19, "O43": -1.21}, "homo_lumo_gap_eV": {"r²SCAN+rVV10": 3.24, "HSE06-D3(BJ)": 4.07}, "positions_Å": "Sn1 11.54 11.14 9.57; F2 10.66 11.64 7.96; O3 10.29 12.34 10.84; C4 9.03 12.39 10.85; C5 8.49 13.71 11.42; F6 8.96 14.74 10.71; F7 7.15 13.76 11.39; F8 8.89 13.85 12.69; C9 8.15 11.39 10.45; C10 8.66 10.14 10.13; C11 7.71 8.96 9.90; F12 6.42 9.32 10.00; F13 7.95 8.00 10.81; F14 7.91 8.44 8.69; O15 9.88 9.82 10.04; H16 7.08 11.55 10.50; O17 11.94 9.12 8.90; C18 12.67 8.29 9.49; C19 12.89 7.00 8.69; F20 11.72 6.50 8.27; F21 13.51 6.06 9.41; F22 13.64 7.27 7.61; C23 13.28 8.43 10.74; C24 13.16 9.55 11.53; C25 13.85 9.60 12.90; F26 14.53 8.48 13.16; F27 12.95 9.79 13.86; F28 14.72 10.62 12.92; O29 12.51 10.63 11.30; H30 13.88 7.61 11.12; O31 12.34 13.14 9.75; C32 12.98 13.78 8.88; C33 12.88 15.30 9.07; F34 11.61 15.69 9.05; F35 13.54 15.98 8.12; F36 13.40 15.65 10.26; C37 13.77 13.27 7.86; C38 14.00 11.90 7.82; C39 15.03 11.31 6.84; F40 15.57 12.25 6.05; F41 16.02 10.73 7.53; F42 14.45 10.39 6.07; O43 13.47 11.03 8.56; H44 14.28 13.93 7.17"}, {"state": "SnF₄", "formula": "SnF₄", "bonded_neighbours_Å": {"Sn1": "F5 1.88, F4 1.88, F2 1.88, F3 1.88"}, "bader_charges_e": {"Sn1": 2.72, "F5": -0.68}}]}, "notes_on_the_results": {"doubts": ["In the surface with 2 hfac on its Sn atom and 2 F fewer the ligands come within 2.8 Å of their periodic images, so its energy is that of a crowded layer.", "In the surface with 3 hfac on its Sn atom and 3 F fewer the ligands come within 2.8 Å of their periodic images, so its energy is that of a crowded layer."]}, "run_times": ["r²SCAN+rVV10 relaxation in our DFT code, with the learned potential PET-MAD choosing the steps, 18 runs (151 to 195 atoms): 72 to 330 s each on 16 vCPUs (AMD EPYC, AMD EPYC 9755, Intel Xeon).", "r²SCAN+rVV10 single point in our DFT code, with a search for lower electronic states, 18 runs (151 to 195 atoms): 98 to 883 s each on 16 vCPUs (AMD EPYC, AMD EPYC 9755, Intel Xeon).", "search for low forms with the learned potential PET-MAD and D3(BJ), 9 runs (151 to 195 atoms): 2,344 to 8,660 s each on 16 vCPUs (AMD EPYC, Intel Xeon).", "search for low forms with the learned potential PET-MAD and D3(BJ) (156 atoms): 2,001 s on 32 vCPUs (Intel Xeon).", "rev-vdW-DF2 single point in our DFT code, with a search for lower electronic states, 5 runs (151 to 195 atoms): 67 to 285 s each on 16 vCPUs (AMD EPYC, AMD EPYC 9755, Intel Xeon).", "RPBE single point in our DFT code, with a search for lower electronic states, 5 runs (151 to 195 atoms): 55 to 189 s each on 16 vCPUs (AMD EPYC, AMD EPYC 9755, Intel Xeon).", "HSE06-D3(BJ) single point in our DFT code, with a search for lower electronic states (156 atoms): 15 s on one H200.", "ωB97M-V single point in our DFT code, with a search for lower electronic states (156 atoms): 35 s on one H200.", "HSE06-D3(BJ) single point in our DFT code, with a search for lower electronic states, 2 runs (182 to 195 atoms): 22 to 24 s each on one H100.", "ωB97M-V single point in our DFT code, with a search for lower electronic states, 2 runs (182 to 195 atoms): 46 to 52 s each on one H100.", "search for a molecule's low forms with the learned potential OrbMol-v2, 4 runs (2 to 44 atoms): 13 to 198 s each on 8 vCPUs (AMD EPYC, Intel Xeon).", "r²SCAN+rVV10 relaxation of a molecule in our DFT code, with the learned potential OrbMol-v2 choosing the steps, 5 runs (2 to 44 atoms): 12 to 398 s each on 16 vCPUs (AMD EPYC, Intel Xeon).", "r²SCAN+rVV10 single point of a molecule in our DFT code, with a search for lower electronic states, 3 runs (15 to 44 atoms): 29 to 134 s each on 16 vCPUs (AMD EPYC, Intel Xeon).", "rev-vdW-DF2 single point of a molecule in our DFT code, with a search for lower electronic states, 2 runs (15 to 44 atoms): 20 to 70 s each on 16 vCPUs (AMD EPYC).", "RPBE single point of a molecule in our DFT code, with a search for lower electronic states, 2 runs (15 to 44 atoms): 13 to 41 s each on 16 vCPUs (AMD EPYC).", "HSE06-D3(BJ) single point of a molecule in our DFT code, with a search for lower electronic states, 2 runs (5 to 15 atoms): 10 to 19 s each on one H200.", "ωB97M-V single point of a molecule in our DFT code, with a search for lower electronic states, 2 runs (5 to 15 atoms): 13 to 22 s each on one H200.", "r²SCAN+rVV10 single point of a molecule in our DFT code, with a search for lower electronic states, 2 runs (2 to 5 atoms): 32 to 35 s each on 8 vCPUs (AMD EPYC).", "rev-vdW-DF2 single point of a molecule in our DFT code, with a search for lower electronic states, 2 runs (2 to 5 atoms): 18 to 20 s each on 8 vCPUs (AMD EPYC).", "RPBE single point of a molecule in our DFT code, with a search for lower electronic states, 2 runs (2 to 5 atoms): 9 to 10 s each on 8 vCPUs (AMD EPYC).", "HSE06-D3(BJ) single point of a molecule in our DFT code, with a search for lower electronic states (2 atoms): 19 s on 8 vCPUs (AMD EPYC).", "ωB97M-V single point of a molecule in our DFT code, with a search for lower electronic states (2 atoms): 66 s on 8 vCPUs (AMD EPYC).", "HSE06-D3(BJ) single point in our DFT code, with a search for lower electronic states, 2 runs (151 atoms): 732 to 964 s each on 16 vCPUs (AMD EPYC, Intel Xeon).", "ωB97M-V single point in our DFT code, with a search for lower electronic states, 2 runs (151 atoms): 1,204 to 1,850 s each on 16 vCPUs (AMD EPYC, Intel Xeon).", "HSE06-D3(BJ) single point of a molecule in our DFT code, with a search for lower electronic states (44 atoms): 190 s on 16 vCPUs (AMD EPYC).", "a run of our DFT code that needed more memory (44 atoms): 361 s on 16 vCPUs (Intel Xeon).", "ωB97M-V single point of a molecule in our DFT code, with a search for lower electronic states (44 atoms): 888 s on 32 vCPUs (AMD EPYC 9755)."]}